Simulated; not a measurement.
{"formula": "BaCa4Mg2", "space_group": "Cmmm", "property": "orbital make-up of the electronic states", "method": {"name": "r²SCAN, with Löwdin's projections of the states", "program": "our DFT code", "known_error": "In our tests on 61 crystals, our DFT code and VASP agreed within 0.05 eV on a centre and 1 point on a share nine times in ten, but another choice of orbitals often changes a share by 10 to 60% of itself, and typically moves a centre by 0.1 eV, or by 0.3 for an early metal's d and 0.7 for a metal's p."}, "notes": ["Our DFT code projects the states on free atoms' orbitals, made orthogonal by Löwdin's method, and our own script averages over energy, so counts and shares are approximate.", "A shell's centre is the mean energy of the middle 80% of its filled states, over all its element's atoms, and its marks are the means around their 10% and 90% points. Its count includes its share of the bonds, so a formally empty shell has one too.", "Energies are from the Fermi level, and states are counted down to −17 eV. A shell may have gaps between its marks, so its centre is a mean and needn't be a level. Weight in a distant band can pull a mark far out, and the centre too.", "Densities of states are of both spins, and are converged to about 5%, except beside narrow peaks and in dips. Those at the Fermi level are averaged over about 0.1 eV, so beside a steep edge they take in its tail.", "The rest of the states lies in shells that aren't named, such as most elements' outer s, or in no orbital, as between the atoms. Most metals' empty p shells aren't projected on, so their neighbours' counts and shares take in part of that weight.", "The empty d shells of Ba and Ca are projected on for the shares, and not for the counts.", "The d shells of Ba and Ca are wide enough to take in part of the neighbours' states, so their weight at the Fermi level can be too high.", "These states are calculated without spin–orbit coupling, which would split Ba 5p."], "caution": "The crystal's structure or ground state is in some doubt; see the notes after the results.", "values": {"filled_shells": {"Ba 5p": {"electrons_per_atom": 6.0, "centre_eV": -14.52, "lower_mark_eV": -14.6, "upper_mark_eV": -14.5}}, "states_at_the_fermi_level_per_eV_per_atom": 1.11, "mean_states_per_eV_per_atom_in_ranges_from_the_fermi_level": {"−1.5 to 0 eV": 0.71, "−0.3 to 0 eV": 1.04, "0 to 0.3 eV": 1.2, "0 to 1.5 eV": 1.25}, "shares_at_the_fermi_level_percent": {"Ca 3d": 41, "Ba 5d": 21, "the rest": 38}, "states_at_the_fermi_level_per_eV_per_atom_of_its_element": {"Ba 5d": 1.62, "Ca 3d": 0.79}}, "structure": {"cell": {"a": 5.309, "b": 20.738, "c": 5.359}, "sites": [["Ba", "2a", 0, 0, 0], ["Ca", "4i", 0, 0.322, 0], ["Ca", "4j", 0, 0.1796, 0.5], ["Mg", "4j", 0, 0.4277, 0.5]], "relaxed_in": "r²SCAN", "starting_structure": "a calculated one from the Alexandria database"}, "ground_state": {"method": "r²SCAN", "program": "our DFT code", "energy_above_hull_meV_per_atom": 94, "magnetic_order": "ferromagnetic", "kind_of_order_is_decided_in_this_method": false}, "notes_on_the_results": {"notes": ["Within 1.5 eV of the Fermi level the density of states, per eV and atom and averaged over about 0.1 eV, is highest (1.65) at +1.15 eV. Within 1.5 eV of the Fermi level it is lowest (0.49) at the lower end of that range.", "The remaining notes are on the crystal's structure and ground state.", "The magnetic order is undecided, since no order with opposed spins was tried. DFT often gives a metal weak moments that the real one lacks, so this one's may not be real."]}, "run_times": {"this_property": ["Our DFT code, r²SCAN single point with density of states, 4 runs (7 atoms, 2,028-point k-mesh for the density of states, spin-polarised): from 64 s (7×7×7 k-mesh) to 2.9 min (1,210 k-points) on 16 vCPUs (AMD EPYC), summing to 8.0 min.", "Of these, the runs added for the analysis of the shells (methods run: r²SCAN) used 63 vCPU-minutes.", "Of these, the runs added for the analysis of the Fermi level (methods run: r²SCAN) used 66 vCPU-minutes.", "A calculation may also rest on runs that weren't added for it."]}}